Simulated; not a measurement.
{"formula": "Tl6MnI8", "space_group": "P-31m", "property": "Bader charges", "method": {"name": "r²SCAN+U+rVV10 (U = 1.7 eV on Mn), with Bader's analysis of the density", "program": "our DFT code", "known_error": "In our tests on over 100 crystals, our DFT code's and VASP's mean charges of an element differed by 0.01 e in the median, and by about 0.3 e at most, in perchlorates, where our DFT code's match a calculation with all the electrons."}, "notes": ["A Bader charge is not an oxidation state: in a salt it's usually smaller, and in an alloy it also counts how the atoms share the space.", "Our own script averages the atoms' charges, and gives any maximum of the density on a bond between two like atoms of a non-metal or metalloid to those atoms.", "The values leave out spin–orbit coupling.", "The remaining notes are on the crystal's structure and ground state.", "In our tests on five chlorides and bromides, the gap in r²SCAN with a U was up to 1.5 eV too narrow.", "With spin–orbit coupling a gap in r²SCAN+U+rVV10 is usually too narrow, so it needn't be nearer the real one than the gap without.", "r²SCAN+U+rVV10 can choose the wrong magnetic order, or give one to a crystal that really has none."], "caution": "The crystal's structure or ground state is in some doubt; see the notes after the results.", "values": {"mean_charges_e": {"Tl": 0.6, "Mn": 1.22, "I": -0.6}, "mean_basin_volumes_Å3": {"Tl": 32.9, "Mn": 14.0, "I": 45.0}}, "structure": {"cell": {"a": 10.159, "c": 6.644}, "sites": [["Tl", "6k", 0.3816, 0, 0.2682], ["Mn", "1a", 0, 0, 0], ["I", "2d", "1/3", "2/3", 0.5], ["I", "6k", 0.2445, 0, 0.7617]], "relaxed_in": "r²SCAN+U+rVV10 (U = 1.7 eV on Mn)", "starting_structure": "a calculated one from the Alexandria database"}, "ground_state": {"method": "r²SCAN+U+rVV10", "program": "our DFT code", "energy_above_hull_meV_per_atom": 52, "magnetic_order": "ferromagnetic", "kind_of_order_is_decided_in_this_method": false}, "notes_on_the_results": {"notes": ["The basins leave out 4% of the cell, where the density is under 0.001 electrons per bohr³.", "The remaining notes are on the crystal's structure and ground state.", "The magnetic order is undecided, since the lowest states are too close to rank with confidence.", "The gap depends on the order: in r²SCAN+U+rVV10 and on the same k-points, another state, with opposed spins and no net moment, has a gap that is 0.17 eV wider."]}, "run_times": {"this_property": ["Our DFT code, r²SCAN+U+rVV10 single point with Bader charges (15 atoms, 96 k-points, spin-polarised): 27 s on 16 vCPUs (AMD EPYC)."]}}